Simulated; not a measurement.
{"formula": "Cs2Hg3I8", "space_group": "Cm", "property": "relaxed structure and ground state", "method": {"name": "MS2", "program": "VASP 6.6.1", "in_general": "The crystal is relaxed with density functional theory in VASP, a plane-wave PAW code, using MS2, a meta-GGA functional, with spin. DFT starts from a learned potential's guess (PET-MAD or PET-OMat) where that lies near the starting structure, and from the starting structure too where the guess goes far. A few collinear magnetic orders are tried wherever a moment survives, and the relaxation keeps the starting symmetry unless such an order lowers it. All this is at 0 K, for perfectly ordered crystals, without zero-point energy, spin–orbit coupling, a Hubbard U or long-range dispersion forces. VASP gives the energies, forces and stresses, and our own optimiser moves the atoms and the cell, with the stress corrected for the finite cutoff. In our tests, runs on one structure settled in states up to 0.17 eV per atom apart, and volumes were up to 8% too small.", "caveats": ["Spin–orbit coupling, which is left out, may narrow this gap. In our tests on 207 iodides, pooled over methods from PBE and r²SCAN to hybrids and G₀W₀, it took 0.2 eV off the gap in the median, and up to 0.5."]}, "structure": {"cell": {"a": 7.511, "b": 22.331, "c": 7.943, "beta": 109.48}, "sites": [["Cs", "4b", 0, 0.1338, 0], ["Hg", "2a", 0.1948, 0, 0.5265], ["Hg", "4b", 0.3512, 0.1916, 0.6277], ["I", "2a", 0.2815, 0, 0.885], ["I", "2a", 0.8641, 0, 0.2531], ["I", "4b", -0.0009, 0.3089, 0.9913], ["I", "4b", 0.4454, 0.3036, 0.4946], ["I", "4b", 0.4378, 0.0953, 0.4465]], "relaxed_in": "MS2", "starting_structure": "a calculated one from the Materials Project", "before_relaxation": {"space_group": "Cm", "cell": {"a": 7.494, "b": 22.362, "c": 7.89, "beta": 109.2}, "sites": [["Cs", "4b", 0, 0.1328, 0], ["Hg", "2a", 0.2146, 0, 0.5385], ["Hg", "4b", 0.3611, 0.1924, 0.6295], ["I", "2a", 0.3013, 0, 0.9017], ["I", "2a", 0.8767, 0, 0.2675], ["I", "4b", 0.0023, 0.3075, 0.9974], ["I", "4b", 0.451, 0.306, 0.4931], ["I", "4b", 0.4538, 0.0957, 0.4472]]}}, "values": {"volume_Å3_per_atom": 48.3, "density_g_per_cm3": 4.98, "formation_energy_eV_per_atom": -0.737, "band_gap_eV": 2.13, "least_direct_gap_eV": 2.13, "magnetic_order": "none"}, "notes_on_the_results": {"notes": ["Relaxed Cs₂Hg₃I₈: space group Cm, 13 atoms in the primitive cell, 48.30 Å³ per atom, 4.98 g/cm³", "Neighbours: Cs has 8 I at 3.91 to 4.32 Å [1 more I at 5.05 Å]. Hg1 has 4 I (2 at 2.70 and 2 at 3.01 Å) [HgI₄, with angles of 90, 106, 107 and 133°]. Hg2 has 4 I at 2.73 to 2.89 Å [HgI₄ tetrahedron, angles 101 to 117°]. I1 and I2 have 1 Hg at 2.70 Å and 2 Cs at 3.92 to 3.94 Å. I3 has 1 Hg at 2.73 Å and 3 Cs (1 at 3.91, 1 at 3.95 and 1 at 3.98 Å). I4 has 2 Hg at 2.88 and 2.89 Å (105° apart) and 2 Cs at 4.14 and 4.32 Å. I5 has 2 Hg at 2.78 and 3.01 Å (100° apart) and 1 Cs at 4.04 Å.", "Formation energy: −0.737 eV per atom, from bcc Cs (space group Im-3m), solid Hg (space group R-3m) and solid I₂ (space group Cmce).", "Magnetism: no moments survive from a start with parallel spins.", "Band gap (MS2): 2.13 eV, direct, at Γ. Spin–orbit coupling, which is left out, may narrow this gap. In our tests on 207 iodides, pooled over methods from PBE and r²SCAN to hybrids and G₀W₀, it took 0.2 eV off the gap in the median, and up to 0.5."]}, "run_times": {"this_calculation": ["VASP, MS2 single point (13 atoms, 12 k-points, spin-polarised, light settings): 7.5 min on 4 vCPUs (AMD EPYC).", "The learned potential PET-OMat, finite-difference Hessian to precondition DFT's relaxation, 2 runs (13 atoms): 9 to 10 s each on 4 vCPUs (Intel Xeon).", "VASP, MS2 relaxation, 2 runs (13 atoms): 13 min (40 k-points, 3 steps) and 14 min (12 k-points, 8 steps) on 16 vCPUs.", "VASP, MS2 single point with band energies (13 atoms, 15 k-points, bands at 69 k-points): 16 min on 16 vCPUs (AMD EPYC).", "Together these used 12 vCPU-hours."]}}